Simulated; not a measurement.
{"formula": "Nd3Si2S8Br", "space_group": "C2/c", "property": "elastic stiffness", "method": {"name": "r²SCAN, from the stresses under strains of about 1% with the atoms relaxed, at 0 K", "program": "our DFT code", "known_error": "In our tests of r²SCAN on semiconductors and insulators without moments, the bulk modulus was typically 6% from the measured one (167 crystals), and the shear modulus 4%, mostly too high (57)."}, "notes": ["The constants are the independent ones, in Voigt's notation, with x along a and y in the plane of a and b.", "The first three moduli are a polycrystal's, as Hill's means of Reuss's and Voigt's bounds, and they give the sound speeds and the Debye temperature. The hydrostatic bulk modulus is a single crystal's, in the limit of zero pressure. The minimum conductivity is Cahill's estimate of what vibrations alone would carry in the same solid fully disordered, at high temperature, and isn't the crystal's.", "An elastically stable crystal can still have unstable vibrations.", "With 4f held in the core, any softening from those electrons' order or their response to a strain is left out. In our tests on 19 such crystals of trivalent lanthanides, eight of them elements, the bulk modulus was typically 4% from the measured one.", "The remaining notes are on the crystal's structure and ground state.", "Nd is calculated as trivalent, with its 4f electrons held in the core, so their moment and levels are left out. Its PAW file is pslibrary's, regenerated with an added f projector that was set by agreement with VASP.", "The gap in r²SCAN is usually too narrow, but the 4f levels that are left out, above all Pr's and Tb's, can really lie inside a wide gap, and make the real one narrower still."], "structure": {"cell": {"a": 15.751, "b": 7.724, "c": 10.954, "beta": 97.38}, "sites": [["Nd", "4e", 0, 0.1098, 0.25], ["Nd", "8f", 0.1959, 0.3782, 0.6844], ["Si", "8f", 0.1599, 0.0343, 0.0299], ["S", "8f", 0.0666, 0.1566, 0.5485], ["S", "8f", 0.1454, 0.2485, 0.1446], ["S", "8f", 0.1483, 0.0944, 0.8403], ["S", "8f", 0.2165, 0.4289, 0.4151], ["Br", "4e", 0, 0.5053, 0.25]], "relaxed_in": "r²SCAN", "starting_structure": "a measured one from the Crystallography Open Database"}, "values": {"bulk_modulus_GPa": 52.1, "shear_modulus_GPa": 19.6, "young_modulus_GPa": 52.3, "poisson_ratio": 0.33, "elastically_stable": true, "elastic_constants_GPa": {"C11": 78.2, "C12": 38.7, "C13": 31.1, "C22": 87.9, "C23": 47.6, "C33": 86.9, "C44": 33.1, "C55": 13.1, "C66": 20.6, "C15": 3.1, "C25": -7.3, "C35": -16.2, "C46": -0.4}, "density_g_per_cm3": 4.15, "hydrostatic_bulk_modulus_GPa": 49.9, "bulk_modulus_bounds_GPa": [49.9, 54.2], "shear_modulus_bounds_GPa": [16.8, 22.4], "universal_anisotropy_index": 1.7, "bulk_over_shear_modulus": 2.66, "young_moduli_along_x_y_z_GPa": [52.5, 54.6, 44.5], "linear_compressibilities_along_x_y_z_per_TPa": [6.44, 4.75, 8.85], "longitudinal_sound_speed_km_per_s": 4.34, "transverse_sound_speed_km_per_s": 2.17, "mean_sound_speed_km_per_s": 2.44, "debye_temperature_K": 253, "minimum_lattice_thermal_conductivity_W_per_m_K": 0.59}, "measured": ["Measured: density 4.261 g/cm³ (single crystal, calculated from the X-ray cell)."], "ground_state": {"method": "r²SCAN", "program": "our DFT code", "energy_above_hull_meV_per_atom": 0, "magnetic_order_without_4f_moments": "none"}, "run_times": {"this_property": ["Our DFT code, r²SCAN relaxation in a fixed cell for the elastic constants, 9 runs (28 atoms, 30 k-points): from 21 s (3 steps) to 61 s (6 steps) on 16 vCPUs (AMD EPYC), summing to 5.4 min."]}}